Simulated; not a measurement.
{"formula": "MgTa2Co3Sb3", "space_group": "Cc", "property": "electric field gradients and quadrupole couplings", "method": {"name": "r²SCAN", "program": "dft", "known_error": "In our tests on 74 crystals, 83 quadrupole couplings of various elements lay typically 10% from the measured ones, and within 25% four times in five, though small ones can be far off."}, "notes": ["The gradients are for atoms at rest. Vzz is the tensor's principal value of largest size. A coupling is the size of eQVzz/h, for the isotope's tabulated quadrupole moment Q (Stone, IAEA, INDC(NDS)-0833, 2021). A site's number counts its element's sites in the structure's order.", "Spin–orbit coupling is left out, which can move the gradients at and beside Ta and Sb. In our tests it moved some heavy elements' by next to nothing, and Bi's in Bi₂Se₃ by over half."], "caution": "The crystal's structure or ground state is in some doubt; see the notes after the results.", "structure": {"cell": {"a": 7.267, "b": 12.586, "c": 7.262, "beta": 109.48}, "sites": [["Mg", "4a", 0, 0.0851, 0], ["Ta", "4a", 0.001, 0.2512, 0.5054], ["Ta", "4a", 0.0058, 0.4168, 0.0053], ["Co", "4a", 0.3641, 0.4066, 0.1145], ["Co", "4a", 0.3718, 0.2408, 0.636], ["Co", "4a", 0.3954, 0.0833, 0.1363], ["Sb", "4a", 0.2443, 0.0793, 0.755], ["Sb", "4a", 0.2505, 0.2476, 0.2565], ["Sb", "4a", 0.262, 0.4188, 0.7498]], "relaxed_in": "r²SCAN", "starting_structure": "a calculated one from the Open Quantum Materials Database"}, "values": {"sites": {"Mg": {"Vzz_1e21_V_per_m2": -0.29, "asymmetry": 0.53, "isotope": "25Mg", "quadrupole_coupling_size_MHz": 1.39, "highest_NQR_line_MHz": 0.397}, "Ta1": {"Vzz_1e21_V_per_m2": -2.39, "asymmetry": 0.13, "isotope": "181Ta", "quadrupole_coupling_size_MHz": 183, "highest_NQR_line_MHz": 39.2}, "Ta2": {"Vzz_1e21_V_per_m2": -2.92, "asymmetry": 0.6, "isotope": "181Ta", "quadrupole_coupling_size_MHz": 224, "highest_NQR_line_MHz": 46.1}, "Co1": {"Vzz_1e21_V_per_m2": 3.44, "asymmetry": 0.74, "isotope": "59Co", "quadrupole_coupling_size_MHz": 34.9, "highest_NQR_line_MHz": 7.05}, "Co2": {"Vzz_1e21_V_per_m2": -2.57, "asymmetry": 0.31, "isotope": "59Co", "quadrupole_coupling_size_MHz": 26.1, "highest_NQR_line_MHz": 5.54}, "Co3": {"Vzz_1e21_V_per_m2": -2.15, "asymmetry": 0.06, "isotope": "59Co", "quadrupole_coupling_size_MHz": 21.8, "highest_NQR_line_MHz": 4.67}, "Sb1": {"Vzz_1e21_V_per_m2": -3.99, "asymmetry": 0.53, "Vzz_axis": "towards a neighbouring Co", "isotope": "121Sb", "quadrupole_coupling_size_MHz": 52.3, "highest_NQR_line_MHz": 15.0}, "Sb2": {"Vzz_1e21_V_per_m2": 3.73, "asymmetry": 0.78, "Vzz_axis": "at 72° to its shortest bond (to Co)", "isotope": "121Sb", "quadrupole_coupling_size_MHz": 49.0, "highest_NQR_line_MHz": 13.4}, "Sb3": {"Vzz_1e21_V_per_m2": -4.6, "asymmetry": 0.72, "Vzz_axis": "at 32° to its shortest bond (to Co)", "isotope": "121Sb", "quadrupole_coupling_size_MHz": 60.3, "highest_NQR_line_MHz": 16.7}}}, "ground_state": {"method": "r²SCAN", "program": "dft", "energy_above_hull_meV_per_atom": 0, "magnetic_order": "none"}, "notes_on_the_results": {"notes": ["By Löwdin's projections, Sb1's p orbital along the axis of Vzz holds 1.31 electrons, and the two across it 1.28 each on average; Sb2's p orbital along the axis of Vzz holds 1.34 electrons, and the two across it 1.26 each on average; Sb3's p orbital along the axis of Vzz holds 1.29 electrons, and the two across it 1.28 each on average. These counts move charge from anions to cations, so they compare only between sites with like neighbours, and to about 0.03 electron. In our tests an imbalance of under 0.2 electron followed the gradient poorly.", "The remaining notes are on the crystal's structure and ground state.", "Without spin–orbit coupling, a narrow gap in r²SCAN of a compound of Sb, Te, Hg or Tl can be too wide as well as too narrow."]}, "run_times": {"this_property": ["r²SCAN single point with electric field gradients (18 atoms, 5×5×5 k-mesh): 23 s on 16 vCPUs (AMD EPYC).", "r²SCAN single point (18 atoms, 5×5×5 k-mesh): 35 s on 16 vCPUs (AMD EPYC).", "Together these used 15 vCPU-minutes."]}}